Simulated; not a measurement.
{"series": "the vacancy at site 52 in a stack of monoclinic HfO₂(001) on amorphous SiO₂, and in stacks of the same bonding, by the share of Zr among Hf and Zr", "what_changes": "the share of Zr among Hf and Zr", "about": "These values are gathered from the members' own records, and the series may have further members that aren't given here. A pair of members is compared in the methods that have both. The methods disagree on it if two put it in opposite orders, each by more than any stated margin, and it's otherwise too close to tell if one is within that margin. Signs are counted likewise. A percentage is null where the mean size is within the margin. Agreement between methods doesn't show that they're right.", "quantities": [{"quantity": "the level +2/+1, in eV over the valence edge that each member names", "methods_and_checks": ["Plane-wave PAW DFT, with waves that fade out about a cutoff of 510 eV and end at 561, the one k-point (¼, ¼, ¼) and 0.01 eV of Gaussian smearing. The meta-GGA r²SCAN and the screened hybrid HSE06 each relaxed all the atoms, at a fixed lattice. Each cell is a periodic stack of 200 to 350 atoms or so, and a charge's images are corrected for in a model of layered dielectrics. Each charge has the lowest form that a search found near that site with the charge kept at the defect. Where a level lies outside the stack's gap, one of its charges is only metastable, and may lie several eV over a form that gives its carrier to the bands. A layer's band edges are calculated apart, in the same functional on a k-mesh, and lined up by the potential at its inner atoms. They are the bulk material's, and lack a thin layer's confinement, though a monolayer's are those of the lone sheet. A crystal's have r²SCAN's shift from spin–orbit coupling, which nothing else has, and a glass's lie in the tails of its bands. Against 10 measured levels of dangling bonds at Si and SiC under SiO₂, HSE06 was 0.58 eV off on average (28% of the gap). That failed our check, as it did no better between like cases than predicting no change. On Si its +1/0 levels were on average 0.31 eV too low (28%), and its 0/−1 levels 0.13 eV too high (12%). On SiC those of a C adatom over a second-layer C, which may not be the measured centre, were 2.01 eV too high (62%). Against 46 measured levels of main-group defects in bulk crystals, placed in the middle of such stacks' channels, HSE06 gave a value for 43, and was 0.13 eV off on average (7% of the gap). That missed our marks, but beat predicting no change between like cases. Against 24 measured levels of transition metals placed likewise, HSE06 was 0.18 eV off on average (13% of the gap). That passed our check. Against 9 measured levels in insulators, which are less surely assigned, HSE06 gave a value for 7, and was 0.54 eV off on average (8% of the insulator's calculated gap), mostly too low. That missed our marks, but beat predicting no change between like cases. Against 36 measured valence offsets at insulators, HSE06 was 0.73 eV off on average (36% of their size), mostly too low. That missed our marks, but beat predicting no change between like cases. HSE06's isotropic hyperfine couplings were a median of 22% from 9 measured ones. That missed our marks, but beat predicting no change between like cases."], "members": [{"member": "0%: a vacancy of O, 5.9 Å into the monoclinic HfO₂ from interface 1, monoclinic HfO₂(001) under amorphous SiO₂ (at O52, which was bonded to three Hf), from the valence edge of monoclinic HfO₂", "HSE06": 3.57, "HISS": 4.14, "TASK": 3.26, "r²SCAN": 2.8}, {"member": "100%: a vacancy of O, 5.9 Å into the monoclinic ZrO₂ from interface 1, monoclinic ZrO₂(001) under amorphous SiO₂ (at O52, which was bonded to three Zr), from the valence edge of monoclinic ZrO₂", "HSE06": 3.57, "HISS": 4.14, "TASK": 3.27, "r²SCAN": 2.82}], "agreement": {"margin": 0.05, "HISS against HSE06": {"on_each_member's_sign": {"agree": 2, "disagree": 0}, "on_each_pair's_order": {"agree": 0, "disagree": 0, "too_close_to_tell": 1}, "mean_difference": 0.57, "mean_absolute_difference_as_percent_of_the_mean_size": 16.0, "mean_absolute_difference_in_changes_between_members_as_percent_of_their_mean_size": null}, "TASK against HSE06": {"on_each_member's_sign": {"agree": 2, "disagree": 0}, "on_each_pair's_order": {"agree": 0, "disagree": 0, "too_close_to_tell": 1}, "mean_difference": -0.305, "mean_absolute_difference_as_percent_of_the_mean_size": 8.5, "mean_absolute_difference_in_changes_between_members_as_percent_of_their_mean_size": null}, "r²SCAN against HSE06": {"on_each_member's_sign": {"agree": 2, "disagree": 0}, "on_each_pair's_order": {"agree": 0, "disagree": 0, "too_close_to_tell": 1}, "mean_difference": -0.76, "mean_absolute_difference_as_percent_of_the_mean_size": 21.3, "mean_absolute_difference_in_changes_between_members_as_percent_of_their_mean_size": null}}}, {"quantity": "the level +1/0, in eV over the valence edge that each member names", "methods_and_checks": ["Plane-wave PAW DFT, with waves that fade out about a cutoff of 510 eV and end at 561, the one k-point (¼, ¼, ¼) and 0.01 eV of Gaussian smearing. The meta-GGA r²SCAN and the screened hybrid HSE06 each relaxed all the atoms, at a fixed lattice. Each cell is a periodic stack of 200 to 350 atoms or so, and a charge's images are corrected for in a model of layered dielectrics. Each charge has the lowest form that a search found near that site with the charge kept at the defect. Where a level lies outside the stack's gap, one of its charges is only metastable, and may lie several eV over a form that gives its carrier to the bands. A layer's band edges are calculated apart, in the same functional on a k-mesh, and lined up by the potential at its inner atoms. They are the bulk material's, and lack a thin layer's confinement, though a monolayer's are those of the lone sheet. A crystal's have r²SCAN's shift from spin–orbit coupling, which nothing else has, and a glass's lie in the tails of its bands. Against 10 measured levels of dangling bonds at Si and SiC under SiO₂, HSE06 was 0.58 eV off on average (28% of the gap). That failed our check, as it did no better between like cases than predicting no change. On Si its +1/0 levels were on average 0.31 eV too low (28%), and its 0/−1 levels 0.13 eV too high (12%). On SiC those of a C adatom over a second-layer C, which may not be the measured centre, were 2.01 eV too high (62%). Against 46 measured levels of main-group defects in bulk crystals, placed in the middle of such stacks' channels, HSE06 gave a value for 43, and was 0.13 eV off on average (7% of the gap). That missed our marks, but beat predicting no change between like cases. Against 24 measured levels of transition metals placed likewise, HSE06 was 0.18 eV off on average (13% of the gap). That passed our check. Against 9 measured levels in insulators, which are less surely assigned, HSE06 gave a value for 7, and was 0.54 eV off on average (8% of the insulator's calculated gap), mostly too low. That missed our marks, but beat predicting no change between like cases. Against 36 measured valence offsets at insulators, HSE06 was 0.73 eV off on average (36% of their size), mostly too low. That missed our marks, but beat predicting no change between like cases. HSE06's isotropic hyperfine couplings were a median of 22% from 9 measured ones. That missed our marks, but beat predicting no change between like cases."], "members": [{"member": "0%: a vacancy of O, 5.9 Å into the monoclinic HfO₂ from interface 1, monoclinic HfO₂(001) under amorphous SiO₂ (at O52, which was bonded to three Hf), from the valence edge of monoclinic HfO₂", "HSE06": 4.05, "HISS": 4.69, "TASK": 3.75, "r²SCAN": 3.33}, {"member": "100%: a vacancy of O, 5.9 Å into the monoclinic ZrO₂ from interface 1, monoclinic ZrO₂(001) under amorphous SiO₂ (at O52, which was bonded to three Zr), from the valence edge of monoclinic ZrO₂", "HSE06": 4.06, "HISS": 4.69, "TASK": 3.75, "r²SCAN": 3.35}], "agreement": {"margin": 0.05, "HISS against HSE06": {"on_each_member's_sign": {"agree": 2, "disagree": 0}, "on_each_pair's_order": {"agree": 0, "disagree": 0, "too_close_to_tell": 1}, "mean_difference": 0.635, "mean_absolute_difference_as_percent_of_the_mean_size": 15.7, "mean_absolute_difference_in_changes_between_members_as_percent_of_their_mean_size": null}, "TASK against HSE06": {"on_each_member's_sign": {"agree": 2, "disagree": 0}, "on_each_pair's_order": {"agree": 0, "disagree": 0, "too_close_to_tell": 1}, "mean_difference": -0.305, "mean_absolute_difference_as_percent_of_the_mean_size": 7.5, "mean_absolute_difference_in_changes_between_members_as_percent_of_their_mean_size": null}, "r²SCAN against HSE06": {"on_each_member's_sign": {"agree": 2, "disagree": 0}, "on_each_pair's_order": {"agree": 0, "disagree": 0, "too_close_to_tell": 1}, "mean_difference": -0.715, "mean_absolute_difference_as_percent_of_the_mean_size": 17.6, "mean_absolute_difference_in_changes_between_members_as_percent_of_their_mean_size": null}}}, {"quantity": "the level 0/−1, in eV over the valence edge that each member names", "methods_and_checks": ["Plane-wave PAW DFT, with waves that fade out about a cutoff of 510 eV and end at 561, the one k-point (¼, ¼, ¼) and 0.01 eV of Gaussian smearing. The meta-GGA r²SCAN and the screened hybrid HSE06 each relaxed all the atoms, at a fixed lattice. Each cell is a periodic stack of 200 to 350 atoms or so, and a charge's images are corrected for in a model of layered dielectrics. Each charge has the lowest form that a search found near that site with the charge kept at the defect. Where a level lies outside the stack's gap, one of its charges is only metastable, and may lie several eV over a form that gives its carrier to the bands. A layer's band edges are calculated apart, in the same functional on a k-mesh, and lined up by the potential at its inner atoms. They are the bulk material's, and lack a thin layer's confinement, though a monolayer's are those of the lone sheet. A crystal's have r²SCAN's shift from spin–orbit coupling, which nothing else has, and a glass's lie in the tails of its bands. Against 10 measured levels of dangling bonds at Si and SiC under SiO₂, HSE06 was 0.58 eV off on average (28% of the gap). That failed our check, as it did no better between like cases than predicting no change. On Si its +1/0 levels were on average 0.31 eV too low (28%), and its 0/−1 levels 0.13 eV too high (12%). On SiC those of a C adatom over a second-layer C, which may not be the measured centre, were 2.01 eV too high (62%). Against 46 measured levels of main-group defects in bulk crystals, placed in the middle of such stacks' channels, HSE06 gave a value for 43, and was 0.13 eV off on average (7% of the gap). That missed our marks, but beat predicting no change between like cases. Against 24 measured levels of transition metals placed likewise, HSE06 was 0.18 eV off on average (13% of the gap). That passed our check. Against 9 measured levels in insulators, which are less surely assigned, HSE06 gave a value for 7, and was 0.54 eV off on average (8% of the insulator's calculated gap), mostly too low. That missed our marks, but beat predicting no change between like cases. Against 36 measured valence offsets at insulators, HSE06 was 0.73 eV off on average (36% of their size), mostly too low. That missed our marks, but beat predicting no change between like cases. HSE06's isotropic hyperfine couplings were a median of 22% from 9 measured ones. That missed our marks, but beat predicting no change between like cases."], "members": [{"member": "0%: a vacancy of O, 5.9 Å into the monoclinic HfO₂ from interface 1, monoclinic HfO₂(001) under amorphous SiO₂ (at O52, which was bonded to three Hf), from the valence edge of monoclinic HfO₂", "HSE06": 5.43, "HISS": 6.19, "TASK": 5.12, "r²SCAN": 4.57}, {"member": "100%: a vacancy of O, 5.9 Å into the monoclinic ZrO₂ from interface 1, monoclinic ZrO₂(001) under amorphous SiO₂ (at O52, which was bonded to three Zr), from the valence edge of monoclinic ZrO₂", "HSE06": 5.04, "HISS": 5.79, "TASK": 4.7, "r²SCAN": 4.22}], "agreement": {"margin": 0.05, "HISS against HSE06": {"on_each_member's_sign": {"agree": 2, "disagree": 0}, "on_each_pair's_order": {"agree": 1, "disagree": 0}, "mean_difference": 0.755, "mean_absolute_difference_as_percent_of_the_mean_size": 14.4, "mean_absolute_difference_in_changes_between_members_as_percent_of_their_mean_size": 2.6}, "TASK against HSE06": {"on_each_member's_sign": {"agree": 2, "disagree": 0}, "on_each_pair's_order": {"agree": 1, "disagree": 0}, "mean_difference": -0.325, "mean_absolute_difference_as_percent_of_the_mean_size": 6.2, "mean_absolute_difference_in_changes_between_members_as_percent_of_their_mean_size": 7.7}, "r²SCAN against HSE06": {"on_each_member's_sign": {"agree": 2, "disagree": 0}, "on_each_pair's_order": {"agree": 1, "disagree": 0}, "mean_difference": -0.84, "mean_absolute_difference_as_percent_of_the_mean_size": 16.0, "mean_absolute_difference_in_changes_between_members_as_percent_of_their_mean_size": 10.3}}}, {"quantity": "the level −1/−2, in eV over the valence edge that each member names", "methods_and_checks": ["Plane-wave PAW DFT, with waves that fade out about a cutoff of 510 eV and end at 561, the one k-point (¼, ¼, ¼) and 0.01 eV of Gaussian smearing. The meta-GGA r²SCAN and the screened hybrid HSE06 each relaxed all the atoms, at a fixed lattice. Each cell is a periodic stack of 200 to 350 atoms or so, and a charge's images are corrected for in a model of layered dielectrics. Each charge has the lowest form that a search found near that site with the charge kept at the defect. Where a level lies outside the stack's gap, one of its charges is only metastable, and may lie several eV over a form that gives its carrier to the bands. A layer's band edges are calculated apart, in the same functional on a k-mesh, and lined up by the potential at its inner atoms. They are the bulk material's, and lack a thin layer's confinement, though a monolayer's are those of the lone sheet. A crystal's have r²SCAN's shift from spin–orbit coupling, which nothing else has, and a glass's lie in the tails of its bands. Against 10 measured levels of dangling bonds at Si and SiC under SiO₂, HSE06 was 0.58 eV off on average (28% of the gap). That failed our check, as it did no better between like cases than predicting no change. On Si its +1/0 levels were on average 0.31 eV too low (28%), and its 0/−1 levels 0.13 eV too high (12%). On SiC those of a C adatom over a second-layer C, which may not be the measured centre, were 2.01 eV too high (62%). Against 46 measured levels of main-group defects in bulk crystals, placed in the middle of such stacks' channels, HSE06 gave a value for 43, and was 0.13 eV off on average (7% of the gap). That missed our marks, but beat predicting no change between like cases. Against 24 measured levels of transition metals placed likewise, HSE06 was 0.18 eV off on average (13% of the gap). That passed our check. Against 9 measured levels in insulators, which are less surely assigned, HSE06 gave a value for 7, and was 0.54 eV off on average (8% of the insulator's calculated gap), mostly too low. That missed our marks, but beat predicting no change between like cases. Against 36 measured valence offsets at insulators, HSE06 was 0.73 eV off on average (36% of their size), mostly too low. That missed our marks, but beat predicting no change between like cases. HSE06's isotropic hyperfine couplings were a median of 22% from 9 measured ones. That missed our marks, but beat predicting no change between like cases."], "members": [{"member": "0%: a vacancy of O, 5.9 Å into the monoclinic HfO₂ from interface 1, monoclinic HfO₂(001) under amorphous SiO₂ (at O52, which was bonded to three Hf), from the valence edge of monoclinic HfO₂", "HSE06": 5.56, "HISS": 6.38, "TASK": 5.19, "r²SCAN": 4.73}, {"member": "100%: a vacancy of O, 5.9 Å into the monoclinic ZrO₂ from interface 1, monoclinic ZrO₂(001) under amorphous SiO₂ (at O52, which was bonded to three Zr), from the valence edge of monoclinic ZrO₂", "HSE06": 5.26, "HISS": 6.11, "TASK": 4.92, "r²SCAN": 4.41}], "agreement": {"margin": 0.05, "HISS against HSE06": {"on_each_member's_sign": {"agree": 2, "disagree": 0}, "on_each_pair's_order": {"agree": 1, "disagree": 0}, "mean_difference": 0.835, "mean_absolute_difference_as_percent_of_the_mean_size": 15.4, "mean_absolute_difference_in_changes_between_members_as_percent_of_their_mean_size": 10.0}, "TASK against HSE06": {"on_each_member's_sign": {"agree": 2, "disagree": 0}, "on_each_pair's_order": {"agree": 1, "disagree": 0}, "mean_difference": -0.355, "mean_absolute_difference_as_percent_of_the_mean_size": 6.6, "mean_absolute_difference_in_changes_between_members_as_percent_of_their_mean_size": 10.0}, "r²SCAN against HSE06": {"on_each_member's_sign": {"agree": 2, "disagree": 0}, "on_each_pair's_order": {"agree": 1, "disagree": 0}, "mean_difference": -0.84, "mean_absolute_difference_as_percent_of_the_mean_size": 15.5, "mean_absolute_difference_in_changes_between_members_as_percent_of_their_mean_size": 6.7}}}, {"quantity": "the formation energy of charge +2, in eV, with atoms exchanged with their elements and the Fermi level at the valence edge that each member names", "methods_and_checks": ["Plane-wave PAW DFT, with waves that fade out about a cutoff of 510 eV and end at 561, the one k-point (¼, ¼, ¼) and 0.01 eV of Gaussian smearing. The meta-GGA r²SCAN and the screened hybrid HSE06 each relaxed all the atoms, at a fixed lattice. Each cell is a periodic stack of 200 to 350 atoms or so, and a charge's images are corrected for in a model of layered dielectrics. Each charge has the lowest form that a search found near that site with the charge kept at the defect. Where a level lies outside the stack's gap, one of its charges is only metastable, and may lie several eV over a form that gives its carrier to the bands. A layer's band edges are calculated apart, in the same functional on a k-mesh, and lined up by the potential at its inner atoms. They are the bulk material's, and lack a thin layer's confinement, though a monolayer's are those of the lone sheet. A crystal's have r²SCAN's shift from spin–orbit coupling, which nothing else has, and a glass's lie in the tails of its bands. Against 10 measured levels of dangling bonds at Si and SiC under SiO₂, HSE06 was 0.58 eV off on average (28% of the gap). That failed our check, as it did no better between like cases than predicting no change. On Si its +1/0 levels were on average 0.31 eV too low (28%), and its 0/−1 levels 0.13 eV too high (12%). On SiC those of a C adatom over a second-layer C, which may not be the measured centre, were 2.01 eV too high (62%). Against 46 measured levels of main-group defects in bulk crystals, placed in the middle of such stacks' channels, HSE06 gave a value for 43, and was 0.13 eV off on average (7% of the gap). That missed our marks, but beat predicting no change between like cases. Against 24 measured levels of transition metals placed likewise, HSE06 was 0.18 eV off on average (13% of the gap). That passed our check. Against 9 measured levels in insulators, which are less surely assigned, HSE06 gave a value for 7, and was 0.54 eV off on average (8% of the insulator's calculated gap), mostly too low. That missed our marks, but beat predicting no change between like cases. Against 36 measured valence offsets at insulators, HSE06 was 0.73 eV off on average (36% of their size), mostly too low. That missed our marks, but beat predicting no change between like cases. HSE06's isotropic hyperfine couplings were a median of 22% from 9 measured ones. That missed our marks, but beat predicting no change between like cases."], "members": [{"member": "0%: a vacancy of O, 5.9 Å into the monoclinic HfO₂ from interface 1, monoclinic HfO₂(001) under amorphous SiO₂ (at O52, which was bonded to three Hf), from the valence edge of monoclinic HfO₂", "HSE06": -1.03, "HISS": -1.85, "r²SCAN": 0.74}, {"member": "100%: a vacancy of O, 5.9 Å into the monoclinic ZrO₂ from interface 1, monoclinic ZrO₂(001) under amorphous SiO₂ (at O52, which was bonded to three Zr), from the valence edge of monoclinic ZrO₂", "HSE06": -1.28, "HISS": -2.07, "r²SCAN": 0.39}], "agreement": {"margin": 0.05, "all methods": {"on_each_member's_sign": {"agree": 0, "disagree": 2}, "on_each_pair's_order": {"agree": 1, "disagree": 0}}, "HISS against HSE06": {"on_each_member's_sign": {"agree": 2, "disagree": 0}, "on_each_pair's_order": {"agree": 1, "disagree": 0}, "mean_difference": -0.805, "mean_absolute_difference_as_percent_of_the_mean_size": 69.7, "mean_absolute_difference_in_changes_between_members_as_percent_of_their_mean_size": 12.0}, "r²SCAN against HSE06": {"on_each_member's_sign": {"agree": 0, "disagree": 2}, "on_each_pair's_order": {"agree": 1, "disagree": 0}, "mean_difference": 1.72, "mean_absolute_difference_as_percent_of_the_mean_size": 148.9, "mean_absolute_difference_in_changes_between_members_as_percent_of_their_mean_size": 40.0}}}, {"quantity": "the formation energy of charge +1, in eV, with atoms exchanged with their elements and the Fermi level at the valence edge that each member names", "methods_and_checks": ["Plane-wave PAW DFT, with waves that fade out about a cutoff of 510 eV and end at 561, the one k-point (¼, ¼, ¼) and 0.01 eV of Gaussian smearing. The meta-GGA r²SCAN and the screened hybrid HSE06 each relaxed all the atoms, at a fixed lattice. Each cell is a periodic stack of 200 to 350 atoms or so, and a charge's images are corrected for in a model of layered dielectrics. Each charge has the lowest form that a search found near that site with the charge kept at the defect. Where a level lies outside the stack's gap, one of its charges is only metastable, and may lie several eV over a form that gives its carrier to the bands. A layer's band edges are calculated apart, in the same functional on a k-mesh, and lined up by the potential at its inner atoms. They are the bulk material's, and lack a thin layer's confinement, though a monolayer's are those of the lone sheet. A crystal's have r²SCAN's shift from spin–orbit coupling, which nothing else has, and a glass's lie in the tails of its bands. Against 10 measured levels of dangling bonds at Si and SiC under SiO₂, HSE06 was 0.58 eV off on average (28% of the gap). That failed our check, as it did no better between like cases than predicting no change. On Si its +1/0 levels were on average 0.31 eV too low (28%), and its 0/−1 levels 0.13 eV too high (12%). On SiC those of a C adatom over a second-layer C, which may not be the measured centre, were 2.01 eV too high (62%). Against 46 measured levels of main-group defects in bulk crystals, placed in the middle of such stacks' channels, HSE06 gave a value for 43, and was 0.13 eV off on average (7% of the gap). That missed our marks, but beat predicting no change between like cases. Against 24 measured levels of transition metals placed likewise, HSE06 was 0.18 eV off on average (13% of the gap). That passed our check. Against 9 measured levels in insulators, which are less surely assigned, HSE06 gave a value for 7, and was 0.54 eV off on average (8% of the insulator's calculated gap), mostly too low. That missed our marks, but beat predicting no change between like cases. Against 36 measured valence offsets at insulators, HSE06 was 0.73 eV off on average (36% of their size), mostly too low. That missed our marks, but beat predicting no change between like cases. HSE06's isotropic hyperfine couplings were a median of 22% from 9 measured ones. That missed our marks, but beat predicting no change between like cases."], "members": [{"member": "0%: a vacancy of O, 5.9 Å into the monoclinic HfO₂ from interface 1, monoclinic HfO₂(001) under amorphous SiO₂ (at O52, which was bonded to three Hf), from the valence edge of monoclinic HfO₂", "HSE06": 2.54, "HISS": 2.29, "r²SCAN": 3.54}, {"member": "100%: a vacancy of O, 5.9 Å into the monoclinic ZrO₂ from interface 1, monoclinic ZrO₂(001) under amorphous SiO₂ (at O52, which was bonded to three Zr), from the valence edge of monoclinic ZrO₂", "HSE06": 2.29, "HISS": 2.06, "r²SCAN": 3.21}], "agreement": {"margin": 0.05, "all methods": {"on_each_member's_sign": {"agree": 2, "disagree": 0}, "on_each_pair's_order": {"agree": 1, "disagree": 0}}, "HISS against HSE06": {"on_each_member's_sign": {"agree": 2, "disagree": 0}, "on_each_pair's_order": {"agree": 1, "disagree": 0}, "mean_difference": -0.24, "mean_absolute_difference_as_percent_of_the_mean_size": 9.9, "mean_absolute_difference_in_changes_between_members_as_percent_of_their_mean_size": 8.0}, "r²SCAN against HSE06": {"on_each_member's_sign": {"agree": 2, "disagree": 0}, "on_each_pair's_order": {"agree": 1, "disagree": 0}, "mean_difference": 0.96, "mean_absolute_difference_as_percent_of_the_mean_size": 39.8, "mean_absolute_difference_in_changes_between_members_as_percent_of_their_mean_size": 32.0}}}, {"quantity": "the formation energy of charge 0, in eV, with atoms exchanged with their elements", "methods_and_checks": ["Plane-wave PAW DFT, with waves that fade out about a cutoff of 510 eV and end at 561, the one k-point (¼, ¼, ¼) and 0.01 eV of Gaussian smearing. The meta-GGA r²SCAN and the screened hybrid HSE06 each relaxed all the atoms, at a fixed lattice. Each cell is a periodic stack of 200 to 350 atoms or so, and a charge's images are corrected for in a model of layered dielectrics. Each charge has the lowest form that a search found near that site with the charge kept at the defect. Where a level lies outside the stack's gap, one of its charges is only metastable, and may lie several eV over a form that gives its carrier to the bands. A layer's band edges are calculated apart, in the same functional on a k-mesh, and lined up by the potential at its inner atoms. They are the bulk material's, and lack a thin layer's confinement, though a monolayer's are those of the lone sheet. A crystal's have r²SCAN's shift from spin–orbit coupling, which nothing else has, and a glass's lie in the tails of its bands. Against 10 measured levels of dangling bonds at Si and SiC under SiO₂, HSE06 was 0.58 eV off on average (28% of the gap). That failed our check, as it did no better between like cases than predicting no change. On Si its +1/0 levels were on average 0.31 eV too low (28%), and its 0/−1 levels 0.13 eV too high (12%). On SiC those of a C adatom over a second-layer C, which may not be the measured centre, were 2.01 eV too high (62%). Against 46 measured levels of main-group defects in bulk crystals, placed in the middle of such stacks' channels, HSE06 gave a value for 43, and was 0.13 eV off on average (7% of the gap). That missed our marks, but beat predicting no change between like cases. Against 24 measured levels of transition metals placed likewise, HSE06 was 0.18 eV off on average (13% of the gap). That passed our check. Against 9 measured levels in insulators, which are less surely assigned, HSE06 gave a value for 7, and was 0.54 eV off on average (8% of the insulator's calculated gap), mostly too low. That missed our marks, but beat predicting no change between like cases. Against 36 measured valence offsets at insulators, HSE06 was 0.73 eV off on average (36% of their size), mostly too low. That missed our marks, but beat predicting no change between like cases. HSE06's isotropic hyperfine couplings were a median of 22% from 9 measured ones. That missed our marks, but beat predicting no change between like cases."], "members": [{"member": "0%: a vacancy of O, 5.9 Å into the monoclinic HfO₂ from interface 1, monoclinic HfO₂(001) under amorphous SiO₂ (at O52, which was bonded to three Hf), from the valence edge of monoclinic HfO₂", "HSE06": 6.59, "HISS": 6.98, "r²SCAN": 6.87}, {"member": "100%: a vacancy of O, 5.9 Å into the monoclinic ZrO₂ from interface 1, monoclinic ZrO₂(001) under amorphous SiO₂ (at O52, which was bonded to three Zr), from the valence edge of monoclinic ZrO₂", "HSE06": 6.35, "HISS": 6.76, "r²SCAN": 6.57}], "agreement": {"margin": 0.05, "all methods": {"on_each_member's_sign": {"agree": 2, "disagree": 0}, "on_each_pair's_order": {"agree": 1, "disagree": 0}}, "HISS against HSE06": {"on_each_member's_sign": {"agree": 2, "disagree": 0}, "on_each_pair's_order": {"agree": 1, "disagree": 0}, "mean_difference": 0.4, "mean_absolute_difference_as_percent_of_the_mean_size": 6.2, "mean_absolute_difference_in_changes_between_members_as_percent_of_their_mean_size": 8.3}, "r²SCAN against HSE06": {"on_each_member's_sign": {"agree": 2, "disagree": 0}, "on_each_pair's_order": {"agree": 1, "disagree": 0}, "mean_difference": 0.25, "mean_absolute_difference_as_percent_of_the_mean_size": 3.9, "mean_absolute_difference_in_changes_between_members_as_percent_of_their_mean_size": 25.0}}}, {"quantity": "the formation energy of charge −1, in eV, with atoms exchanged with their elements and the Fermi level at the valence edge that each member names", "methods_and_checks": ["Plane-wave PAW DFT, with waves that fade out about a cutoff of 510 eV and end at 561, the one k-point (¼, ¼, ¼) and 0.01 eV of Gaussian smearing. The meta-GGA r²SCAN and the screened hybrid HSE06 each relaxed all the atoms, at a fixed lattice. Each cell is a periodic stack of 200 to 350 atoms or so, and a charge's images are corrected for in a model of layered dielectrics. Each charge has the lowest form that a search found near that site with the charge kept at the defect. Where a level lies outside the stack's gap, one of its charges is only metastable, and may lie several eV over a form that gives its carrier to the bands. A layer's band edges are calculated apart, in the same functional on a k-mesh, and lined up by the potential at its inner atoms. They are the bulk material's, and lack a thin layer's confinement, though a monolayer's are those of the lone sheet. A crystal's have r²SCAN's shift from spin–orbit coupling, which nothing else has, and a glass's lie in the tails of its bands. Against 10 measured levels of dangling bonds at Si and SiC under SiO₂, HSE06 was 0.58 eV off on average (28% of the gap). That failed our check, as it did no better between like cases than predicting no change. On Si its +1/0 levels were on average 0.31 eV too low (28%), and its 0/−1 levels 0.13 eV too high (12%). On SiC those of a C adatom over a second-layer C, which may not be the measured centre, were 2.01 eV too high (62%). Against 46 measured levels of main-group defects in bulk crystals, placed in the middle of such stacks' channels, HSE06 gave a value for 43, and was 0.13 eV off on average (7% of the gap). That missed our marks, but beat predicting no change between like cases. Against 24 measured levels of transition metals placed likewise, HSE06 was 0.18 eV off on average (13% of the gap). That passed our check. Against 9 measured levels in insulators, which are less surely assigned, HSE06 gave a value for 7, and was 0.54 eV off on average (8% of the insulator's calculated gap), mostly too low. That missed our marks, but beat predicting no change between like cases. Against 36 measured valence offsets at insulators, HSE06 was 0.73 eV off on average (36% of their size), mostly too low. That missed our marks, but beat predicting no change between like cases. HSE06's isotropic hyperfine couplings were a median of 22% from 9 measured ones. That missed our marks, but beat predicting no change between like cases."], "members": [{"member": "0%: a vacancy of O, 5.9 Å into the monoclinic HfO₂ from interface 1, monoclinic HfO₂(001) under amorphous SiO₂ (at O52, which was bonded to three Hf), from the valence edge of monoclinic HfO₂", "HSE06": 12.01, "HISS": 13.17, "r²SCAN": 11.44}, {"member": "100%: a vacancy of O, 5.9 Å into the monoclinic ZrO₂ from interface 1, monoclinic ZrO₂(001) under amorphous SiO₂ (at O52, which was bonded to three Zr), from the valence edge of monoclinic ZrO₂", "HSE06": 11.4, "HISS": 12.54, "r²SCAN": 10.79}], "agreement": {"margin": 0.05, "all methods": {"on_each_member's_sign": {"agree": 2, "disagree": 0}, "on_each_pair's_order": {"agree": 1, "disagree": 0}}, "HISS against HSE06": {"on_each_member's_sign": {"agree": 2, "disagree": 0}, "on_each_pair's_order": {"agree": 1, "disagree": 0}, "mean_difference": 1.15, "mean_absolute_difference_as_percent_of_the_mean_size": 9.8, "mean_absolute_difference_in_changes_between_members_as_percent_of_their_mean_size": 3.3}, "r²SCAN against HSE06": {"on_each_member's_sign": {"agree": 2, "disagree": 0}, "on_each_pair's_order": {"agree": 1, "disagree": 0}, "mean_difference": -0.59, "mean_absolute_difference_as_percent_of_the_mean_size": 5.0, "mean_absolute_difference_in_changes_between_members_as_percent_of_their_mean_size": 6.6}}}, {"quantity": "the formation energy of charge −2, in eV, with atoms exchanged with their elements and the Fermi level at the valence edge that each member names", "methods_and_checks": ["Plane-wave PAW DFT, with waves that fade out about a cutoff of 510 eV and end at 561, the one k-point (¼, ¼, ¼) and 0.01 eV of Gaussian smearing. The meta-GGA r²SCAN and the screened hybrid HSE06 each relaxed all the atoms, at a fixed lattice. Each cell is a periodic stack of 200 to 350 atoms or so, and a charge's images are corrected for in a model of layered dielectrics. Each charge has the lowest form that a search found near that site with the charge kept at the defect. Where a level lies outside the stack's gap, one of its charges is only metastable, and may lie several eV over a form that gives its carrier to the bands. A layer's band edges are calculated apart, in the same functional on a k-mesh, and lined up by the potential at its inner atoms. They are the bulk material's, and lack a thin layer's confinement, though a monolayer's are those of the lone sheet. A crystal's have r²SCAN's shift from spin–orbit coupling, which nothing else has, and a glass's lie in the tails of its bands. Against 10 measured levels of dangling bonds at Si and SiC under SiO₂, HSE06 was 0.58 eV off on average (28% of the gap). That failed our check, as it did no better between like cases than predicting no change. On Si its +1/0 levels were on average 0.31 eV too low (28%), and its 0/−1 levels 0.13 eV too high (12%). On SiC those of a C adatom over a second-layer C, which may not be the measured centre, were 2.01 eV too high (62%). Against 46 measured levels of main-group defects in bulk crystals, placed in the middle of such stacks' channels, HSE06 gave a value for 43, and was 0.13 eV off on average (7% of the gap). That missed our marks, but beat predicting no change between like cases. Against 24 measured levels of transition metals placed likewise, HSE06 was 0.18 eV off on average (13% of the gap). That passed our check. Against 9 measured levels in insulators, which are less surely assigned, HSE06 gave a value for 7, and was 0.54 eV off on average (8% of the insulator's calculated gap), mostly too low. That missed our marks, but beat predicting no change between like cases. Against 36 measured valence offsets at insulators, HSE06 was 0.73 eV off on average (36% of their size), mostly too low. That missed our marks, but beat predicting no change between like cases. HSE06's isotropic hyperfine couplings were a median of 22% from 9 measured ones. That missed our marks, but beat predicting no change between like cases."], "members": [{"member": "0%: a vacancy of O, 5.9 Å into the monoclinic HfO₂ from interface 1, monoclinic HfO₂(001) under amorphous SiO₂ (at O52, which was bonded to three Hf), from the valence edge of monoclinic HfO₂", "HSE06": 17.57, "HISS": 19.55, "r²SCAN": 16.17}, {"member": "100%: a vacancy of O, 5.9 Å into the monoclinic ZrO₂ from interface 1, monoclinic ZrO₂(001) under amorphous SiO₂ (at O52, which was bonded to three Zr), from the valence edge of monoclinic ZrO₂", "HSE06": 16.66, "HISS": 18.66, "r²SCAN": 15.19}], "agreement": {"margin": 0.05, "all methods": {"on_each_member's_sign": {"agree": 2, "disagree": 0}, "on_each_pair's_order": {"agree": 1, "disagree": 0}}, "HISS against HSE06": {"on_each_member's_sign": {"agree": 2, "disagree": 0}, "on_each_pair's_order": {"agree": 1, "disagree": 0}, "mean_difference": 1.99, "mean_absolute_difference_as_percent_of_the_mean_size": 11.6, "mean_absolute_difference_in_changes_between_members_as_percent_of_their_mean_size": 2.2}, "r²SCAN against HSE06": {"on_each_member's_sign": {"agree": 2, "disagree": 0}, "on_each_pair's_order": {"agree": 1, "disagree": 0}, "mean_difference": -1.43, "mean_absolute_difference_as_percent_of_the_mean_size": 8.4, "mean_absolute_difference_in_changes_between_members_as_percent_of_their_mean_size": 7.7}}}]}